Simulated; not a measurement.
{"formula": "Hf6NiGe2", "space_group": "P-62m", "property": "relaxed structure and formation energy", "method": {"name": "r²SCAN", "program": "dft", "known_error": "On alloys and other crystals with few anions or none in our tests, it missed measured formation enthalpies by 0.05 eV per atom and volumes by 1.5% on average. Its competing phases and elements may have used any of our builds. Put on one zero, their energies agreed within 0.13 meV per atom in nine of ten, but about one magnetic run in fifty ended in another state."}, "notes": ["A learned potential took the relaxation's first steps, and DFT finished it. No distortion of lower symmetry was looked for, except any that an order of spins or orbitals brings, so the crystal may be unstable against one.", "The values with spin–orbit coupling rest on a further run, with no atom moved. All the others leave it out.", "The hull is built from a list of measured and predicted phases of these elements, in the same method. Most of those were relaxed by a learned potential and then loosely by DFT, which in a few left the potential's cell as it was.", "In our tests the cohesive energies of 22 transition metals missed by 0.4 eV per atom on average, and a compound carries its elements' errors in proportion.", "The states at the Fermi level are averaged over about 0.1 eV.", "A label such as Hf1 counts that element's sites, in the structure's order.", "The formation energy is relative to hcp Hf, ferromagnetic fcc Ni and diamond Ge.", "Our list of phases has no other structure of this formula, so none was compared."], "values": {"formation_energy_eV_per_atom": -0.558, "energy_above_hull_meV_per_atom": 31, "cohesive_energy_eV_per_atom": 6.18, "band_gap_eV": 0.0, "states_at_fermi_level_per_eV_per_atom": 0.74, "unenhanced_sommerfeld_coefficient_mJ_per_K2_per_mol_of_atoms": 1.75, "density_g_per_cm3": 12.42, "volume_Å3_per_atom": 18.94, "magnetic_order": "none", "formation_energy_with_spin_orbit_eV_per_atom": -0.562, "band_gap_with_spin_orbit_eV": 0.0, "states_at_fermi_level_with_spin_orbit_per_eV_per_atom": 0.77, "dimensions_of_bonding": 3, "is_polar": false, "nearest_neighbours_Å": {"Hf–Ni": 2.57, "Hf–Ge": 2.86}, "neighbours": {"Hf1": "4 Ge at 2.87 Å, 1 Ni at 3.04 Å and 8 Hf (2 at 3.12, 4 at 3.18 and 2 at 3.52 Å)", "Hf2": "2 Ni at 2.57 Å (87° apart), 2 Ge at 2.86 Å and 10 Hf at 3.12 to 3.52 Å", "Ni": "9 Hf (6 at 2.57 and 3 at 3.04 Å)", "Ge": "9 Hf (3 at 2.86 and 6 at 2.87 Å)"}, "shortest_distances_of_other_pairs_Å": {"Ni–Ni": 3.52, "Ge–Ge": 3.52}, "lowest_mixture_of_other_formulas": [{"formula": "Hf2Ge", "space_group": "I4/mcm", "share_of_atoms": 0.667, "formation_energy_eV_per_atom": -0.718, "structure_is_from": "the Materials Project"}, {"formula": "HfNi", "space_group": "Cmcm", "share_of_atoms": 0.222, "formation_energy_eV_per_atom": -0.5, "structure_is_from": "the Materials Project"}, {"formula": "Hf", "share_of_atoms": 0.111}], "energy_above_that_mixture_meV_per_atom": 31}, "structure": {"cell": {"a": 7.476, "c": 3.521}, "sites": [["Hf", "3f", 0.4064, 0, 0], ["Hf", "3g", 0.7504, 0, 0.5], ["Ni", "1a", 0, 0, 0], ["Ge", "2d", "1/3", "2/3", 0.5]], "relaxed_in": "r²SCAN", "before_relaxation": {"source": "a calculated one from the Alexandria database", "space_group": "P-62m", "cell": {"a": 7.545, "c": 3.5}, "sites": [["Hf", "3f", 0.4057, 0, 0], ["Hf", "3g", 0.7489, 0, 0.5], ["Ni", "1a", 0, 0, 0], ["Ge", "2d", "1/3", "2/3", 0.5]]}}, "notes_on_the_results": {"notes": ["The relaxed crystal is itself among the listed phases, one from Alexandria.", "No lower state came from starting with parallel spins."]}, "run_times": {"relaxation_and_ground_state": ["The learned potential PET-OMat, first guess at the structure, which DFT may not use (9 atoms): 11 s on 4 vCPUs (AMD EPYC).", "r²SCAN single point, 5 runs (9 atoms): from 16 s (250 k-points, light settings) to 36 s (686 k-points) on 4 vCPUs (AMD EPYC), summing to 2.2 min.", "r²SCAN relaxation (9 atoms, 275 k-points, 6 steps): 37 s on 4 vCPUs (AMD EPYC).", "r²SCAN single point with band energies (9 atoms, 297 k-points, bands at 140 k-points): 14 s on 16 vCPUs (AMD EPYC).", "r²SCAN single point with density of states (9 atoms, 128 k-points, 1,024-point k-mesh for the density of states): 25 s on 4 vCPUs (AMD EPYC).", "r²SCAN+SOC single point with density of states (9 atoms, 128 k-points, 1,024-point k-mesh for the density of states): 24 s on 16 vCPUs (AMD EPYC).", "Together these used 24 vCPU-minutes."]}}